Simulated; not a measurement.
{"film": "amorphous In–Zn oxide (In:Zn = 2:1)", "defect": "an oxygen vacancy", "method": "Plane-wave PAW DFT in VASP 6.6.1, with the potentials In_d, Ga_d_GW, Zn, O and H, at 450 eV, in a periodic amorphous cell of about 72 metal atoms, made self-consistent at the one k-point (¼, ¼, ¼). Each run begins with a rough one in PBEsol, which in a charged cell gives a BRMIX warning, as it starts from neutral atoms. Every run is a single point at a structure that r²SCAN relaxed in our DFT code, in a cell that a learned potential had quenched. A defect's structure is a minimum from a search about one site. It needn't be the lowest there, nor its charge the stable one. The cell has one defect for about 100 O, and a uniform background cancels any charge. Its O are matched to the perfect film's by the least movement, which also names any vacant site, and a distance from the defect is from the nearest of that site and its H. The O K edge is the absorption of X-rays by one O's 1s electron, in the dipole approximation, as the mean of three polarisations. The cell is made self-consistent, without spin, with a whole 1s electron or half of one taken from that O and from the cell, in the meta-GGA r²SCAN or LAK. With that density held, the empty levels are found at four special k-points. A line's energy is its level, plus the cost in total energy of the whole hole in the same functional, plus one constant for each method, which puts crystalline ZnO's highest peak at 537.6 eV, the median of seven published spectra, which span 1.1 eV. Lines are Gaussians, 1 eV wide at half height, and there are no vibrations or excitations of a second electron. Everything is for 528 to 548 eV. The edge is where the cross-section first reaches 0.25 Mb, the mean energy is weighted by it, and a peak is a maximum that stands out by 3% of the highest. An initial-state shift is the depth of r²SCAN's 1s level with no hole, less the mean in the perfect cell. For that, the levels of the half of the atoms that lie furthest from the defect are aligned with the perfect cell's. The O is the hydroxyl's, or at a vacancy the one within 4 Å whose level the vacancy changes most, up or down. It's compared with the O at the same site of the perfect film. A film's spectrum would be the mean over all its O. The initial-state shifts aren't corrected for the charged defect's periodic images or background. In, Ga and Zn count as bonded to O within 2.65, 2.35 and 2.5 Å, and to H within 2.45, 2.2 and 2.25, and H to O within 1.3.", "film's_making": "The film is modelled by 8 cubic, periodic and stoichiometric cells of 168 atoms, with no surface and no hydrogen of their own. A learned potential cooled each from a melt, at 30 K/ps from 1,900 to 700 K, at no pressure. Most compositions were cooled more slowly, but those like this one then tend to crystallise. r²SCAN relaxed the cells to zero pressure, though a cube keeps a shear stress of about 1 GPa, and aged them: it put a vacancy (neutral, and +2) or a proton at each O, or a hydride beside each metal atom, relaxed, undid that and relaxed again, and kept any form that was over 0.04 eV lower with no O–O or metal–metal bond. A wider search can still find lower ones. A sputtered or ALD film isn't made so, and its structure may differ.", "known_errors": "At three sites in r²SCAN with a whole hole, a 3×3×3 mesh in place of the four k-points changed the cross-section by 1% on average, and moved the edge and peaks by at most 0.1 eV, though a faint peak can come or go. No larger cell was tried, and no second code has repeated a spectrum.", "lab_check": "Six measured peaks of crystalline β-Ga₂O₃, In₂O₃ and Mg(OH)₂ were compared with our nearest ones. On the scale that we had fixed beforehand, from the highest peaks of ZnO and MgO, r²SCAN's with a whole hole were 1.0 eV off on average, or 30% of the peaks' spacing, which misses our bar of 15%. That matched different peaks of MgO, so after seeing the spectra we set the scale here on ZnO alone. On it the miss is 0.5 eV (15%) with a whole hole in either functional, which is no fresh test. Half a hole does as well on the oxides, but gives no separate first peak in the hydroxide. The heights weren't checked, and we found no measured spectrum of a film like these or of a defect.", "series": "O K edges: oxygen vacancies in amorphous In–Zn oxide (In:Zn = 2:1)", "cell": {"name": "cell 1, site 95", "atoms_with_no_defect": "In48 Zn24 O96", "side_Å": 13.05, "film's_density_g/cm³": 6.48}, "charge": "+2", "metals_about_the_vacant_site_in_the_perfect_film": "In3", "atoms_within_4_Å_of_the_defect_or_described_below,_by_their_numbers_in_this_cell,_xyz_in_Å": "the vacant site: 0.00 0.00 0.00; O 79: -1.72 -0.95 0.01; In 41: 2.15 -0.23 0.15; In 25: -1.87 1.10 -0.29; O 99: 1.65 0.35 -1.76; O 77: 1.37 -2.24 0.03; In 18: -0.64 -2.66 -0.30; O 145: 1.71 0.42 2.13; O 106: -1.64 0.11 2.57; O 146: 1.13 2.89 0.33; O 163: -1.81 1.09 -2.38; In 3: 0.08 -0.89 3.13; O 91: -0.58 -2.77 1.91; In 38: 2.29 2.38 -1.35; O 73: -0.97 -2.46 -2.42; O 147: -1.77 3.18 -0.26; In 24: -3.06 -1.18 1.68; O 97: -3.72 0.67 0.60; In 31: 1.35 2.61 2.47; O 131: 3.69 1.28 -0.07; In 6: -1.81 -0.83 -3.38", "about_this_form": ["The film doesn't go back once this defect is undone, so its changes include a lasting rearrangement."], "O": "atom 145", "is": "the most changed O within 4 Å", "neighbours_(and_how_many_O_each_metal_has)": "In at 2.13 Å (5 O), In at 2.22 Å (5 O), In at 2.25 Å (5 O), In at 2.31 Å (6 O)", "from_the_defect_Å": 2.76, "in_the_perfect_film": "In at 2.18 Å (6 O), In at 2.18 Å (5 O), In at 2.19 Å (6 O), In at 2.30 Å (6 O)", "moved_from_there_Å": 0.16, "initial-state_shift_in_r²SCAN_eV": 1.27, "of_which_the_change_from_the_perfect_film_eV": 0.53, "absorption_in_the_perfect_film": {"cross-section_in_Mb_at_every_0.5_eV_from_528_eV": {"r²SCAN, whole hole": "0.00 0.00 0.00 0.00 0.00 0.01 0.05 0.14 0.31 0.64 1.08 1.43 1.44 1.11 0.83 0.65 0.50 0.47 0.52 0.60 0.63 0.62 0.55 0.46 0.39 0.38 0.39 0.40 0.38 0.34 0.29 0.28 0.28 0.26 0.26 0.25 0.30 0.37 0.42 0.44 0.40", "r²SCAN, half a hole": "0.00 0.00 0.00 0.00 0.01 0.04 0.10 0.20 0.36 0.61 0.94 1.38 1.63 1.40 1.07 0.82 0.70 0.70 0.71 0.73 0.80 0.80 0.71 0.58 0.49 0.48 0.47 0.47 0.46 0.40 0.36 0.34 0.31 0.28 0.27 0.30 0.36 0.43 0.47 0.44 0.41", "LAK, whole hole": "0.00 0.00 0.00 0.00 0.00 0.01 0.05 0.14 0.33 0.66 1.08 1.42 1.43 1.11 0.84 0.63 0.47 0.44 0.49 0.56 0.60 0.59 0.51 0.42 0.37 0.35 0.36 0.38 0.38 0.35 0.29 0.28 0.28 0.27 0.26 0.25 0.29 0.36 0.42 0.44 0.40"}, "peaks_in_eV_(and_Mb)": {"r²SCAN, whole hole": "533.7 (1.49), 538.1 (0.63)", "r²SCAN, half a hole": "534.0 (1.63), 538.2 (0.81), 547.0 (0.47)", "LAK, whole hole": "533.7 (1.47), 538.2 (0.60)"}, "edge_eV": {"r²SCAN, whole hole": 531.85, "r²SCAN, half a hole": 531.68, "LAK, whole hole": 531.83}, "mean_energy_eV": {"r²SCAN, whole hole": 537.99, "r²SCAN, half a hole": 538.03, "LAK, whole hole": 537.97}}, "absorption_with_the_defect": {"cross-section_in_Mb_at_every_0.5_eV_from_528_eV": {"r²SCAN, whole hole": "0.00 0.00 0.00 0.00 0.01 0.08 0.20 0.29 0.54 0.97 1.25 1.33 1.16 0.88 0.65 0.46 0.35 0.39 0.45 0.48 0.52 0.56 0.54 0.46 0.38 0.35 0.37 0.41 0.47 0.51 0.48 0.41 0.35 0.34 0.36 0.36 0.34 0.34 0.35 0.36 0.40", "r²SCAN, half a hole": "0.00 0.00 0.00 0.00 0.03 0.11 0.24 0.39 0.62 0.90 1.26 1.55 1.49 1.19 0.85 0.56 0.51 0.56 0.58 0.57 0.62 0.68 0.66 0.54 0.44 0.42 0.44 0.51 0.59 0.61 0.54 0.44 0.40 0.41 0.40 0.39 0.37 0.37 0.38 0.41 0.48", "LAK, whole hole": "0.00 0.00 0.00 0.00 0.02 0.11 0.20 0.30 0.61 1.02 1.23 1.28 1.10 0.84 0.64 0.45 0.34 0.36 0.43 0.47 0.49 0.53 0.52 0.44 0.35 0.32 0.34 0.38 0.44 0.49 0.48 0.42 0.36 0.35 0.37 0.36 0.34 0.34 0.34 0.35 0.38"}, "peaks_in_eV_(and_Mb)": {"r²SCAN, whole hole": "533.4 (1.33), 538.6 (0.56), 542.6 (0.51)", "r²SCAN, half a hole": "533.7 (1.57), 538.7 (0.69), 542.3 (0.62)", "LAK, whole hole": "533.4 (1.29), 538.6 (0.54), 542.7 (0.49)"}, "edge_eV": {"r²SCAN, whole hole": 531.3, "r²SCAN, half a hole": 531.05, "LAK, whole hole": 531.33}, "mean_energy_eV": {"r²SCAN, whole hole": 538.04, "r²SCAN, half a hole": 537.99, "LAK, whole hole": 538.0}}, "change_from_the_perfect_film_eV": {"edge": {"r²SCAN, whole hole": -0.55, "r²SCAN, half a hole": -0.63, "LAK, whole hole": -0.49}, "mean energy": {"r²SCAN, whole hole": 0.05, "r²SCAN, half a hole": -0.04, "LAK, whole hole": 0.03}}, "run_times": ["r²SCAN ground state, with core levels and field gradients, in VASP, 2 runs (167 to 168 atoms): 677 to 822 s each on 16 vCPUs (AMD EPYC, Intel Xeon).", "r²SCAN single point with a core hole, and its absorption at that density, in VASP, 2 runs (167 to 168 atoms): 2,577 to 2,864 s each on 16 vCPUs (AMD EPYC, Intel Xeon).", "r²SCAN single point with half a core hole, and its absorption at that density, in VASP, 2 runs (167 to 168 atoms): 1,804 to 1,837 s each on 16 vCPUs (AMD EPYC).", "LAK single point with a core hole, and its absorption at that density, in VASP, 2 runs (167 to 168 atoms): 2,028 to 2,385 s each on 16 vCPUs (AMD EPYC, Intel Xeon).", "LAK ground state, with core levels and field gradients, in VASP, 2 runs (167 to 168 atoms): 855 to 1,316 s each on 16 vCPUs (Intel Xeon)."]}